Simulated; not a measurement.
{"formula": "Sn3Se2S2", "space_group": "C2/m", "property": "phonon spectrum", "method": {"name": "harmonic phonons by finite displacements in r²SCAN+rVV10", "program": "The DFT code for the forces and phonopy 4.13 for the interpolation, with our own scripts for the force constants and sums", "known_error": "In our tests of r²SCAN on insulators without moments, the highest optical frequency at Γ, without any longitudinal shift, was typically 1.3% from the measured one (91 crystals) and the entropy at 298 K 1.2% (62), with nine in ten within about 6 and 4%, but one soft polar mode was 30% too low."}, "notes": ["The force constants are from frozen waves at 6 distinct wavevectors, on a superlattice that is at least 7 Å across.", "The LO–TO splitting is from Born charges and ε∞ found by perturbation theory with r²SCAN.", "The optical frequencies at Γ are without the shift of the longitudinal modes.", "The sums over the modes are given whether or not the crystal survives to each temperature, and leave out anharmonicity and thermal expansion.", "An instability between the calculated wavevectors could be missed, as could a weak one to a uniform strain.", "The Debye temperature is that of a Debye spectrum with the same mean frequency, and can lie far from the usual one, which rests on the sound waves.", "The dispersion's lines are in the reciprocal axes of the conventional cell, and run from Γ up to the wave that doubles the primitive cell. A point with * is interpolated, which is least sure for the lowest branches, and can make a real mode imaginary. At ζ = 0 the longitudinal modes have their shift for that direction. On a superlattice under 10 Å across, a low mode with * can be off by half or more, as one was in our test of HfVGe. Here the interpolation may well make the lowest modes too soft.", "Wavevectors q are in the reciprocal axes of the conventional cell.", "The values leave out spin–orbit coupling."], "caution": "Some of these results are doubtful; see the notes after them.", "structure": {"cell": {"a": 15.03, "b": 3.884, "c": 6.374, "beta": 105.11}, "sites": [["Sn", "2a", 0, 0, 0], ["Sn", "4i", 0.2492, 0, 0.2623], ["Se", "4i", 0.4203, 0, 0.72], ["S", "4i", 0.1522, 0, 0.8501]], "relaxed_in": "r²SCAN+rVV10", "starting_structure": "a calculated one from the Alexandria database"}, "values": {"has_imaginary_modes": false, "highest_frequency_cm-1": 309, "optical_frequencies_at_gamma_cm-1": [37, 63, 65, 67, 73, 83, 120, 121, 128, 152, 164, 192, 215, 215, 218, 229, 260, 280], "highest_longitudinal_frequency_at_gamma_cm-1": 309, "frequencies_at_zone_boundary_cm-1": {"q = (0, 0, 1/2)": [23, 25, 45, 49, 58, 63, 73, 80, 87, 111, 115, 119, 155, 163, 199, 216, 217, 224, 228, 276, 279], "q = (1, 0, 0)": [25, 35, 43, 51, 65, 69, 73, 80, 81, 95, 103, 149, 159, 166, 206, 209, 216, 220, 230, 281, 285], "q = (1, 0, 1/2)": [33, 39, 48, 50, 58, 64, 76, 78, 89, 90, 114, 139, 157, 165, 200, 216, 216, 218, 230, 270, 308], "q = (1/2, 1/2, 1/2)": [34, 54, 57, 68, 70, 76, 77, 94, 123, 128, 130, 136, 146, 168, 191, 208, 215, 233, 235, 254, 262], "q = (1/2, 1/2, 0)": [35, 54, 62, 69, 70, 81, 85, 92, 116, 130, 132, 134, 145, 171, 189, 213, 215, 243, 244, 252, 257]}, "dispersion_cm-1": {"(ζ, 0, 0)": {"ζ = 0": [0, 0, 0, 37, 63, 65, 69, 83, 92, 121, 126, 128, 152, 164, 207, 215, 218, 219, 229, 280, 285], "ζ = 1/4*": [9, 12, 21, 38, 61, 65, 69, 83, 91, 118, 118, 135, 153, 164, 207, 215, 216, 220, 229, 280, 285], "ζ = 1/2*": [19, 20, 41, 42, 56, 65, 70, 81, 89, 108, 112, 142, 156, 165, 206, 213, 215, 220, 229, 280, 285], "ζ = 3/4*": [24, 28, 48, 49, 59, 65, 71, 80, 86, 99, 106, 147, 158, 166, 206, 210, 216, 220, 230, 281, 285], "ζ = 1": [25, 35, 43, 51, 65, 69, 73, 80, 81, 95, 103, 149, 159, 166, 206, 209, 216, 220, 230, 281, 285]}, "(0, ζ, 0)": {"ζ = 0": [0, 0, 0, 49, 63, 65, 67, 73, 83, 120, 121, 128, 164, 183, 192, 215, 218, 229, 244, 260, 280], "ζ = 1/4*": [6, 34, 49, 66, 73, 74, 82, 94, 94, 114, 122, 134, 157, 181, 188, 212, 217, 239, 248, 249, 268], "ζ = 1/2*": [36, 53, 62, 69, 71, 82, 84, 94, 115, 127, 130, 138, 146, 171, 189, 214, 214, 242, 249, 251, 255], "ζ = 3/4*": [30, 53, 54, 68, 70, 78, 82, 93, 96, 102, 130, 136, 158, 178, 185, 209, 217, 235, 241, 262, 265], "ζ = 1": [25, 35, 43, 51, 65, 69, 73, 80, 81, 95, 103, 149, 159, 166, 206, 209, 216, 220, 230, 281, 285]}, "(0, 0, ζ)": {"ζ = 0": [0, 0, 0, 37, 63, 65, 71, 75, 83, 121, 121, 128, 152, 164, 201, 215, 218, 229, 229, 274, 280], "ζ = 1/8*": [9, 9, 18, 38, 64, 65, 71, 76, 83, 119, 120, 127, 152, 163, 202, 215, 218, 228, 229, 275, 280], "ζ = 1/4*": [16, 17, 34, 40, 63, 65, 71, 79, 84, 116, 117, 123, 154, 163, 202, 216, 217, 226, 228, 276, 279], "ζ = 3/8*": [21, 23, 43, 45, 60, 64, 72, 80, 86, 113, 115, 120, 155, 163, 201, 216, 217, 224, 228, 276, 279], "ζ = 1/2": [23, 25, 45, 49, 58, 63, 73, 80, 87, 111, 115, 119, 155, 163, 199, 216, 217, 224, 228, 276, 279]}}, "density_of_states": {"bin_width_cm-1": 20, "percent_of_modes": [1, 5, 10, 15, 10, 6, 9, 5, 5, 5, 10, 6, 7, 4, 1, 0]}, "mean_frequency_cm-1": 139, "mean_frequency_by_element_cm-1": {"Sn": 99, "Se": 116, "S": 221}, "debye_temperature_of_the_mean_frequency_K": 266, "widest_gap_cm-1": 0, "zero_point_energy_meV_per_atom": 25.8, "vibrational_free_energy_meV_per_atom": {"50 K": 24, "100 K": 18, "200 K": -7, "298 K": -43, "600 K": -199, "1000 K": -464}, "vibrational_entropy_J_per_K_mol_atoms": {"50 K": 7.0, "100 K": 16.7, "200 K": 30.9, "298 K": 40.2, "600 K": 57.2, "1000 K": 69.8}, "isochoric_heat_capacity_J_per_K_mol_atoms": {"50 K": 10.3, "100 K": 17.7, "200 K": 22.5, "298 K": 23.8, "600 K": 24.6, "1000 K": 24.8}, "isochoric_specific_heat_at_298_K_J_per_g_K": 0.288, "mean_on_site_force_constant_N_per_m": {"Sn": 92, "Se": 74, "S": 98}, "rms_displacement_along_one_axis_at_298_K_Å": null, "rms_displacement_along_one_axis_at_0_K_Å": null, "rms_displacement_by_axis_at_298_K_Å": null}, "ground_state": {"method": "r²SCAN+rVV10", "program": "dft", "energy_above_hull_meV_per_atom": 70, "magnetic_order": "none"}, "notes_on_the_results": {"notes": ["No mode is imaginary at the wavevectors that were calculated. Between them the interpolation dips to 10i cm⁻¹ in a few modes, which is probably its own error. Calculated directly at q = (1/8, 1/8, 0), where it gave 8i, the lowest mode is 17 cm⁻¹.", "The zone's boundary is listed only where a wave doubles the cell. The softest mode there has 64% of its kinetic energy on Sn, 26% on Se and 10% on S, and moves the atoms mostly along a. Sn moves furthest.", "The spectrum has no gap wider than 6 cm⁻¹.", "The displacements are unsettled and may be far off, and the sums at 50 to 200 K are less sure than the rest, since they rest on the longest waves, which the interpolation makes too soft.", "The remaining notes are on the crystal's structure and ground state.", "The crystal's relaxation moved far from the starting structure.", "Another structure of this formula, one from Alexandria in space group C2/m too but with its atoms arranged differently, lies 26 meV per atom below the crystal.", "In r²SCAN+rVV10, a gap as narrow as this crystal's is often half the real one, or less."]}, "run_times": {"this_property": ["r²SCAN+rVV10 single point, 77 runs: from 12 s (14 atoms, 192 k-points) to 4.0 min (56 atoms, 40 k-points) on 16 vCPUs, summing to 80 min.", "r²SCAN DFPT permittivity and Born charges with their ground state (7 atoms, 225 k-points, 1,350-point k-mesh for the density and further k-points of its own for the field's response): 2.1 min on 16 vCPUs (Intel Xeon).", "phonopy, phonon spectrum and thermal properties from given force constants (7 atoms): 3 s on 4 vCPUs (Intel Xeon).", "phonopy, phonon density of states from given force constants (7 atoms): 2 s on 4 vCPUs (Intel Xeon).", "phonopy, phonon dispersion from given force constants (7 atoms): 2 s on 4 vCPUs (Intel Xeon).", "Together these used 22 vCPU-hours."]}}